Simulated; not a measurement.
{"formula": "K2CuCr2O8·2H2O", "space_group": "P-1", "property": "band gap", "method": {"name": "HSE06, without phonons or spin–orbit coupling", "program": "dft", "known_error": "In our tests on nine magnetic oxides of copper, HSE06's gap was always wider than the measured one, by 1.4 eV on average."}, "notes": ["Whether the gap is direct is judged in the zone of the magnetic cell, which is twice as large as the crystal's primitive cell and folds its bands.", "Excitations within a partly filled d shell can absorb light far below this gap.", "The remaining notes are on the crystal's structure and ground state.", "r²SCAN can choose the wrong magnetic order, or give one to a crystal that really has none."], "values": {"band_gap_eV": 3.81, "gap_type": "direct", "least_direct_gap_eV": 3.81, "sizes_of_the_largest_moments_within_atomic_spheres_μB": {"Cu": 0.78}}, "structure": {"cell": {"a": 5.794, "b": 6.215, "c": 7.365, "alpha": 110.48, "beta": 95.42, "gamma": 107.99}, "sites": [["K", "2i", 0.3488, 0.6998, 0.2411], ["Cu", "1a", 0, 0, 0], ["Cr", "2i", 0.3062, 0.6605, 0.7646], ["O", "2i", 0.0598, 0.9865, 0.2642], ["O", "2i", 0.0879, 0.7119, 0.8913], ["O", "2i", 0.2134, 0.3608, 0.6277], ["O", "2i", 0.3489, 0.8147, 0.6271], ["O", "2i", 0.433, 0.2596, 0.0783], ["H", "2i", 0.068, 0.14, 0.7097], ["H", "2i", 0.106, 0.142, 0.3827]], "relaxed_in": "r²SCAN", "starting_structure": "a calculated one from the Open Quantum Materials Database"}, "ground_state": {"method": "r²SCAN", "program": "dft", "energy_above_hull_meV_per_atom": 0, "band_gap_eV": 1.53, "magnetic_order": "antiferromagnetic"}, "run_times": {"this_property": ["HSE06 single point with band energies (38 atoms, 24 k-points, bands at 5 k-points, spin-polarised): 1.8 min on 32 vCPUs (Intel Xeon)."]}}